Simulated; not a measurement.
{"formula": "C4H2O4N2", "space_group": "P2_1/c", "property": "electric field gradients and quadrupole couplings", "method": {"name": "r²SCAN+rVV10", "program": "dft", "known_error": "In our tests on 74 crystals, 83 quadrupole couplings of various elements lay typically 10% from the measured ones, and within 25% four times in five, though small ones can be far off."}, "notes": ["The gradients are for atoms at rest. Vzz is the tensor's principal value of largest size. A coupling is the size of eQVzz/h, for the isotope's tabulated quadrupole moment Q (Stone, IAEA, INDC(NDS)-0833, 2021). A site's number counts its element's sites in the structure's order.", "Our tests had no ²H, and no ¹⁴N in a molecule. Where water or a CH₃, NH₃ or NH₄ group turns, a measured coupling is an average, and can be far smaller.", "The remaining notes are on the crystal's structure and ground state.", "In a crystal of molecules, the gap in r²SCAN+rVV10 was typically 35 to 45% narrower than by G₀W₀ in our tests."], "structure": {"cell": {"a": 4.961, "b": 8.565, "c": 6.37, "beta": 123.19}, "sites": [["C", "4e", 0.1087, 0.1362, 0.437], ["C", "4e", 0.34, 0.0263, 0.6507], ["H", "4e", 0.3705, 0.6772, 0.3325], ["O", "4e", 0.2179, 0.2485, 0.3916], ["O", "4e", 0.3747, 0.555, 0.7268], ["N", "4e", 0.2113, 0.6021, 0.1926]], "relaxed_in": "r²SCAN+rVV10", "starting_structure": "a measured one from the Crystallography Open Database"}, "values": {"sites": {"C1": {"Vzz_1e21_V_per_m2": 3.48, "asymmetry": 0.51}, "C2": {"Vzz_1e21_V_per_m2": 3.42, "asymmetry": 0.57}, "H": {"Vzz_1e21_V_per_m2": 2.85, "asymmetry": 0.16, "isotope": "2H", "quadrupole_coupling_size_MHz": 0.197, "highest_NQR_line_MHz": 0.155}, "O1": {"Vzz_1e21_V_per_m2": -15.3, "asymmetry": 0.02, "isotope": "17O", "quadrupole_coupling_size_MHz": 9.46, "highest_NQR_line_MHz": 2.84}, "O2": {"Vzz_1e21_V_per_m2": -16.2, "asymmetry": 0.12, "isotope": "17O", "quadrupole_coupling_size_MHz": 10.1, "highest_NQR_line_MHz": 3.01}, "N": {"Vzz_1e21_V_per_m2": -5.17, "asymmetry": 0.46, "Vzz_axis": "at 89° to the line to its nearest atom, an H", "isotope": "14N", "quadrupole_coupling_size_MHz": 2.56, "highest_NQR_line_MHz": 2.21}}}, "ground_state": {"method": "r²SCAN+rVV10", "program": "dft", "energy_above_hull_meV_per_atom": 145, "magnetic_order": "none"}, "notes_on_the_results": {"notes": ["By Löwdin's projections, N's p orbital along the axis of Vzz holds 1.51 electrons, and the two across it 1.26 each on average. These counts move charge from anions to cations, so they compare only between sites with like neighbours, and to about 0.03 electron. In our tests such counts followed large changes of a gradient, but not always those of about 10%.", "The remaining notes are on the crystal's structure and ground state.", "Its volume ends 7% smaller than in the measured structure from which it began. The calculation leaves out thermal and zero-point expansion."]}, "run_times": {"this_property": ["r²SCAN+rVV10 single point with electric field gradients (24 atoms, 168 k-points): 9 s on 16 vCPUs (AMD EPYC).", "r²SCAN+rVV10 single point (24 atoms, 168 k-points): 10 s on 16 vCPUs (AMD EPYC).", "Together these used 5.1 vCPU-minutes."]}}